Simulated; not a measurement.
{"formula": "Sr3TiTaO7", "space_group": "Imm2", "property": "band gap", "method": {"name": "HSE06, without phonons or spin–orbit coupling", "program": "dft", "known_error": "In our tests HSE06 left no gap in two magnets that are measured to have one of about 1 eV or more."}, "notes": ["Those differ slightly, which adds to the error of any difference between the runs, and can by itself fail a check.", "The calculation keeps the crystal's symmetry, so it could miss a gap that needs orbitals or charges to order, or atoms to pair.", "The remaining notes are on the crystal's structure and ground state.", "r²SCAN+U can choose the wrong magnetic order, or give one to a crystal that really has none.", "A U can give moments to a compound with one d electron that really has none, as it does the metal SrVO₃, and VO₂, whose ions really pair.", "With a U, an order of the d orbitals can distort a crystal far more than it really does."], "caution": "Some of these results are doubtful; see the notes after them.", "structure": {"cell": {"a": 3.965, "b": 3.99, "c": 20.659}, "sites": [["Sr", "2a", 0, 0, 0], ["Sr", "2a", 0, 0, 0.1726], ["Sr", "2a", 0, 0, 0.3713], ["Ti", "2a", 0, 0, 0.5827], ["Ta", "2a", 0, 0, 0.7799], ["O", "2a", 0, 0, 0.4862], ["O", "2a", 0, 0, 0.686], ["O", "2a", 0, 0, 0.8777], ["O", "2b", 0, 0.5, 0.0886], ["O", "2b", 0, 0.5, 0.2819], ["O", "2b", 0, 0.5, 0.5861], ["O", "2b", 0, 0.5, 0.7821]], "relaxed_in": "r²SCAN+U (U = 1.4 eV on Ti)", "starting_structure": "a calculated one, made by putting other elements into a structure from the Materials Project or the Crystallography Open Database and relaxing it with the learned potential PET-OMat"}, "values": {"band_gap_eV": 0.0, "sizes_of_the_largest_moments_within_atomic_spheres_μB": {"Ti": 0.43}}, "ground_state": {"method": "r²SCAN+U", "program": "dft", "energy_above_hull_meV_per_atom": 23, "band_gap_eV": 0.0, "band_gap_with_spin_orbit_eV": 0.0, "magnetic_order": "ferromagnetic", "kind_of_order_is_decided_in_this_method": false}, "notes_on_the_results": {"notes": ["Neither spin has a gap at the Fermi level in HSE06.", "HSE06's state is the lower of two that were found with the d or f orbitals filled differently, by 2 meV per atom.", "The remaining notes are on the crystal's structure and ground state.", "The crystal's structure is within 0.1 Å of space group I4mm.", "The crystal's relaxation began in space group I4mm with 12 atoms in the primitive cell, and didn't keep that symmetry.", "The magnetic order is undecided, since the lowest states are too close to rank with confidence.", "The ground state's Fermi level lies about 1.2 eV above a gap of about 2.3 eV, with 1 electron between them for every 12 atoms.", "The crystal comes out as a metal with its U, which suits insulators: a U favours moments, and an order of charges or orbitals that would open a gap can be missed."]}, "run_times": {"this_property": ["HSE06 single point with band energies, 2 runs (12 atoms, 147 k-points, bands at 8 k-points, spin-polarised): 6.6 to 6.7 min each on 16 vCPUs (AMD EPYC).", "PBEsol+U single point (12 atoms, 25 k-points, spin-polarised): 11 s on 4 vCPUs (AMD EPYC).", "PBEsol+U search for the lowest filling of the orbitals (12 atoms, 25 k-points, spin-polarised, light settings): 95 s on 4 vCPUs (AMD EPYC).", "PBEsol+U single point (12 atoms, 25 k-points, spin-polarised): 12 s on 4 vCPUs (AMD EPYC).", "Together these used 3.7 vCPU-hours."]}}